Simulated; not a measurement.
{"formula": "K2AgF4", "space_group": "Cmce", "property": "plasma frequency and Fermi velocity", "method": {"name": "r²SCAN", "program": "The DFT code and BoltzTraP2 26.3.1", "known_error": "In our tests on 28 metals, its plasma frequencies missed the measured ones by 13% in the median and were mostly too high, most of all in the magnets Fe and FeSn, at 1.7 and 2.6 times the measured."}, "notes": ["These are the figures of the magnetic order that is given, and can change much with that order.", "The remaining notes are on the crystal's structure and ground state.", "A real form can lie above another if it is made at high pressure or temperature. DFT can also misrank two forms, as r²SCAN puts rutile above anatase, and hcp Co above bcc.", "Without a U, r²SCAN can turn an insulating oxide or halide with moments into a metal.", "r²SCAN can give a metal moments that are too large, or that the real one lacks, and can choose the wrong order."], "caution": "Some of these results are doubtful; see the notes after them.", "values": {"plasma_frequency_eV": null, "rms_fermi_velocity_1e5_m_per_s": null, "resistivity_times_mean_free_path_1e-16_ohm_m2": null, "spin_polarisation_of_current_percent": null}, "structure": {"cell": {"a": 5.984, "b": 12.755, "c": 6.447}, "sites": [["K", "8f", 0, 0.1401, 0.4736], ["Ag", "4a", 0, 0, 0], ["F", "8e", 0.25, 0.48, 0.25], ["F", "8f", 0, 0.1642, 0.0634]], "relaxed_in": "r²SCAN", "starting_structure": "a measured one from the Crystallography Open Database"}, "ground_state": {"method": "r²SCAN", "program": "dft", "energy_above_hull_meV_per_atom": 20, "magnetic_order": "ferromagnetic", "kind_of_order_is_decided_in_this_method": false}, "notes_on_the_results": {"notes": ["The sums over the Fermi surface are at 300 K, without spin–orbit coupling. The plasma frequency is Drude's, unscreened. All electrons are taken to have one mean free path λ, which isn't calculated. Correlations that make electrons heavier are left out. The figures below failed a check, so they are only a guide, and aren't given as values.", "The plasma frequency is 2.00 eV along c, 1.92 along a and 0.27 along b, with a root mean square of 1.61. The root-mean-square velocity is 3.87 × 10⁵ m/s.", "The resistivity times λ is 53.7 × 10⁻¹⁶ Ω m² along c, 56.9 along a and 1600 along b, with a harmonic mean of 81.5. A product of over 999 isn't given as a value, since it is only rough, and the k-mesh's noise can make it far too low.", "The mean plasma frequency is 0.08 eV for the majority spin and 1.60 eV for the minority spin, which add in squares. In these sums the two spins have 0.00 and 0.11 states per eV and atom. With one relaxation time, the current's spin polarisation is 100%, in favour of the minority spin.", "These figures aren't settled: between the two densest k-meshes that were used, the lowest, the middle and the highest plasma frequency differ by 0.01, 0.11 and 0.14 eV, and their root mean square by 6%.", "These figures fail our check of the slopes at some points, where the interpolated ones are about 14% too shallow.", "The remaining notes are on the crystal's structure and ground state.", "The crystal lies 20 meV per atom above another structure of this formula, one from the Materials Project in space group P2_1/c.", "The magnetic order is undecided, since the lowest states are too close to rank with confidence."]}, "run_times": {"this_property": ["r²SCAN single point with band energies, 52 runs (14 atoms, 384 k-points, spin-polarised): from 31 s (bands at 320 k-points) to 2.4 min (bands at 560 k-points) on 16 vCPUs, summing to 40 min.", "BoltzTraP2, band interpolation and Boltzmann transport, 5 runs (14 atoms, 6 bands): from 5 s (70 irreducible k-points) to 52 s (2,618 irreducible k-points) on 4 vCPUs (Intel Xeon), summing to 78 s.", "BoltzTraP2, band interpolation and Boltzmann transport, 2 runs (14 atoms, 6 bands): 3.4 min (6,731 irreducible k-points) and 12 min (14,405 irreducible k-points) on 32 vCPUs.", "Together these used 19 vCPU-hours."]}}